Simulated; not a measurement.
{"formula": "Co4Rh3Ir2", "space_group": "C2/m", "property": "orbital make-up of the electronic states", "method": {"name": "r²SCAN, with Löwdin's projections of the states", "program": "our DFT code", "known_error": "In our tests on 61 crystals, our DFT code and VASP agreed within 0.05 eV on a centre and 1 point on a share nine times in ten, but another choice of orbitals often changes a share by 10 to 60% of itself, and typically moves a centre by 0.1 eV, or by 0.3 for an early metal's d and 0.7 for a metal's p."}, "notes": ["Our DFT code projects the states on free atoms' orbitals, made orthogonal by Löwdin's method, and our own script averages over energy, so counts and shares are approximate.", "A shell's centre is the mean energy of the middle 80% of its filled states, over all its element's atoms, and its marks are the means around their 10% and 90% points. Its count includes its share of the bonds, so a formally empty shell has one too.", "Energies are from the Fermi level, and states are counted down to −12 eV. A shell may have gaps between its marks, so its centre is a mean and needn't be a level. Weight in a distant band can pull a mark far out, and the centre too.", "Densities of states are of both spins, and are converged to about 5%, except beside narrow peaks and in dips. Those at the Fermi level are averaged over about 0.1 eV, so beside a steep edge they take in its tail.", "The rest of the states lies in shells that aren't named, such as most elements' outer s, or in no orbital, as between the atoms. Most metals' empty p shells aren't projected on, so their neighbours' counts and shares take in part of that weight.", "These states are calculated without spin–orbit coupling, which would split Ir 5d.", "The remaining notes are on the crystal's structure and ground state.", "r²SCAN puts the magnetic metals Cr, Fe and Co too low in energy beside many of their compounds, so one that has been made can seem unstable, most of all where that element is among its competing phases.", "The magnetic orders were compared without spin–orbit coupling, which is strong on Rh, and can change which is lowest.", "r²SCAN can give a metal moments that are too large, or that the real one lacks, and can choose the wrong order."], "structure": {"cell": {"a": 13.717, "b": 2.663, "c": 7.003, "beta": 115.71}, "sites": [["Co", "4i", 0.1864, 0, 0.3417], ["Co", "4i", 0.4801, 0, 0.6657], ["Rh", "2a", 0, 0, 0], ["Rh", "4i", 0.142, 0, 0.653], ["Ir", "4i", 0.3319, 0, 0.992]], "relaxed_in": "r²SCAN", "starting_structure": "a calculated one from the Alexandria database"}, "values": {"filled_shells": {"Co 3d": {"electrons_per_atom": 7.6, "centre_eV": -2.81, "lower_mark_eV": -5.0, "upper_mark_eV": -0.7}, "Rh 4d": {"electrons_per_atom": 8.3, "centre_eV": -3.19, "lower_mark_eV": -5.7, "upper_mark_eV": -0.8}, "Ir 5d": {"electrons_per_atom": 7.9, "centre_eV": -3.66, "lower_mark_eV": -6.3, "upper_mark_eV": -0.8}}, "states_at_the_fermi_level_per_eV_per_atom": 0.78, "mean_states_per_eV_per_atom_in_ranges_from_the_fermi_level": {"−1.5 to 0 eV": 1.28, "−0.3 to 0 eV": 0.88, "0 to 0.3 eV": 0.77, "0 to 1.5 eV": 1.1}, "shares_at_the_fermi_level_percent": {"Co 3d": 42, "Rh 4d": 27, "Ir 5d": 22, "the rest": 10}, "states_at_the_fermi_level_per_eV_per_atom_of_its_element": {"Co 3d": 0.73, "Rh 4d": 0.63, "Ir 5d": 0.76}}, "ground_state": {"method": "r²SCAN", "program": "our DFT code", "energy_above_hull_meV_per_atom": 43, "magnetic_order": "antiferromagnetic"}, "notes_on_the_results": {"notes": ["Within 1.5 eV of the Fermi level the density of states, per eV and atom and averaged over about 0.1 eV, is highest (1.72) at +1.05 eV. It stays above half of that from +0.38 to +1.28 eV. Within 1.5 eV of the Fermi level it is lowest (0.45) at the upper end of that range."]}, "run_times": {"this_property": ["Our DFT code, r²SCAN single point with density of states (18 atoms, 14×14×14 k-mesh, 25×25×25 k-mesh for the density of states, spin-polarised): 12 min on 32 vCPUs (AMD EPYC)."]}}